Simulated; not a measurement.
{"formula": "In2SnGeBr6", "space_group": "P4mm", "property": "spin–orbit splittings at the band edges", "method": {"name": "r²SCAN with spin–orbit coupling", "program": "dft", "known_error": "In our tests on 11 semiconductors with no atom heavier than tellurium, r²SCAN's split-off energies were typically 5% under the measured ones (in Carrier and Wei, arXiv:cond-mat/0403409), while its gaps are usually too narrow, and its spin splittings have had only one test against measurement (Sakano et al., arXiv:1205.3005)."}, "notes": ["The bands, and so the gap, were made self-consistent with spin–orbit coupling, with no atom moved.", "Coordinates of k are in the reciprocal axes of the conventional cell.", "The remaining notes are on the crystal's structure and ground state.", "With spin–orbit coupling a gap in r²SCAN+rVV10 is usually too narrow, so it needn't be nearer the real one than the gap without."], "caution": "Some of these results are doubtful; see the notes after them.", "values": {"r²SCAN_gap_without_the_coupling_eV": 0.73, "r²SCAN_gap_with_the_coupling_eV": 0.54, "valence_top_at": "near k = (0.01, 0.01, 0.5)", "conduction_bottom_at": "near k = (0.03, 0, 0.5)", "valence_spin_splitting_meV": 6, "valence_spin_splitting_coefficient_α_eV_Å": 0.55, "conduction_spin_splitting_meV": 66, "conduction_spin_splitting_coefficient_α_eV_Å": 1.4}, "structure": {"cell": {"a": 7.932, "c": 5.719}, "sites": [["In", "2c", 0.5, 0, 0], ["Sn", "1a", 0, 0, 0.3606], ["Ge", "1b", 0.5, 0.5, 0.3712], ["Br", "1a", 0, 0, 0.8481], ["Br", "1b", 0.5, 0.5, 0.8037], ["Br", "4d", 0.2563, 0.2563, 0.3129]], "relaxed_in": "r²SCAN+rVV10", "starting_structure": "a calculated one from the Alexandria database"}, "ground_state": {"method": "r²SCAN+rVV10", "program": "dft", "energy_above_hull_meV_per_atom": 159, "magnetic_order": "none"}, "notes_on_the_results": {"notes": ["r²SCAN's gap with the coupling, 0.54 eV, is well under HSE06's, 1.00, which can make the spin splittings many times too large.", "Without the coupling, the conduction edge at Z has three levels within 439 meV. With it, the second pair of levels there lies 259 meV higher than the first, and the third 589 meV higher. The closest fit to one threefold level has a split-off energy of 309 meV. That doesn't count as a value, since levels so far apart may be unrelated, and fit by chance.", "Without the coupling, the valence edge isn't a threefold level that lies clear of the other bands, so it gets no split-off energy.", "Spins at the valence edge: the band's two branches lie 6.3 meV apart. The edge lies 0.006 Å⁻¹ from Z, where time reversal makes them meet, and 1.7 meV higher than the band there. Near Z they part by 2αk, with a linear coefficient α of 0.55 eV Å across [0 0 1] and next to nothing along it. The spins circle round the point at right angles to k, in Rashba's pattern. Their component along any one axis makes up at most 50% of their squared length, with each direction of k weighted by its splitting squared. Rashba's pattern makes up 100% of the spins' squared length, with the same weights.", "Spins at the conduction edge: the band's two branches lie 66 meV apart. The edge lies 0.025 Å⁻¹ from Z, where time reversal makes them meet, and 15 meV lower than the band there. Near Z they part by 2αk, with a linear coefficient α of 1.42 eV Å across [0 0 1] and next to nothing along it. The two branches carry next to no spin. What they have is about 6% of a full spin, and its share on one axis, 50%, doesn't count.", "The remaining notes are on the crystal's structure and ground state.", "The crystal's strongest bonds, judged by their lengths, formed layers before its relaxation, and now form a three-dimensional network.", "At its size, the gap in r²SCAN+rVV10 is typically 20 to 40% too narrow, by our tests, and can be under half the real one."]}, "run_times": {"this_property": ["r²SCAN single point, 2 runs (10 atoms): 10 s (24 k-points) and 21 s (175 k-points) on 4 vCPUs (Intel Xeon).", "r²SCAN single point with band energies (10 atoms, 72 k-points, bands at 61 k-points): 11 s on 16 vCPUs (Intel Xeon).", "r²SCAN single point with band energies (10 atoms, 72 k-points, bands at 10 k-points): 17 s on 4 vCPUs (Intel Xeon).", "r²SCAN+SOC single point with band energies (10 atoms, 48 k-points, with a search for the band edges over many further k-points): 62 s on 16 vCPUs (Intel Xeon).", "Together these used 23 vCPU-minutes."]}}